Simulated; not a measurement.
{"formula": "C12H13CdCl2N5", "space_group": "P-1", "property": "band gap", "method": {"name": "HSE06, without phonons or spin–orbit coupling, but for the values that name the coupling", "program": "dft"}, "notes": ["Coordinates of k are in the reciprocal axes of the conventional cell."], "structure": {"cell": {"a": 7.454, "b": 9.585, "c": 10.071, "alpha": 76.3, "beta": 81.38, "gamma": 88.88}, "sites": [["Cd", "2i", 0.1302, 0.3998, 0.1512], ["C", "2i", 0.0004, 0.7291, 0.5179], ["C", "2i", 0.1576, 0.7978, 0.2717], ["C", "2i", 0.1879, 0.2364, 0.5105], ["C", "2i", 0.2347, 0.6555, 0.621], ["C", "2i", 0.2315, 0.076, 0.539], ["C", "2i", 0.2496, 0.8835, 0.9088], ["C", "2i", 0.2589, 0.0345, 0.884], ["C", "2i", 0.2987, 0.6969, 0.4838], ["C", "2i", 0.4022, 0.8026, 0.8897], ["C", "2i", 0.4266, 0.9705, 0.1848], ["C", "2i", 0.4335, 0.1212, 0.1574], ["C", "2i", 0.4197, 0.1116, 0.8366], ["N", "2i", 0.0497, 0.6755, 0.6411], ["N", "2i", 0.1483, 0.0573, 0.2183], ["N", "2i", 0.1501, 0.7437, 0.4193], ["N", "2i", 0.246, 0.9375, 0.2231], ["N", "2i", 0.2586, 0.1672, 0.1792], ["H", "2i", 0.0206, 0.8071, 0.2466], ["H", "2i", 0.1192, 0.8294, 0.9461], ["H", "2i", 0.1464, 0.0139, 0.6306], ["H", "2i", 0.1362, 0.0926, 0.9063], ["H", "2i", 0.2116, 0.2796, 0.5981], ["H", "2i", 0.2111, 0.0322, 0.4519], ["H", "2i", 0.2338, 0.7233, 0.2186], ["H", "2i", 0.2796, 0.2963, 0.421], ["H", "2i", 0.3078, 0.6097, 0.7052], ["H", "2i", 0.3729, 0.0607, 0.5551], ["H", "2i", 0.4319, 0.6939, 0.4259], ["H", "2i", 0.3978, 0.6864, 0.9127], ["H", "2i", 0.4257, 0.2273, 0.8223], ["Cl", "2i", 0.0971, 0.384, 0.905], ["Cl", "2i", 0.4025, 0.5146, 0.1933]], "relaxed_in": "r²SCAN+rVV10", "starting_structure": "a measured one from the Crystallography Open Database"}, "values": {"band_gap_eV": 4.04, "gap_type": "direct", "valence_top_at": "zone-boundary point k = (0, 0.5, 0)", "conduction_bottom_at": "zone-boundary point k = (0, 0.5, 0)", "least_direct_gap_eV": 4.04, "band_gap_with_spin_orbit_eV": 4.04}, "ground_state": {"method": "r²SCAN+rVV10", "program": "dft", "energy_above_hull_meV_per_atom": 217, "band_gap_eV": 3.19, "magnetic_order": "none"}, "notes_on_the_results": {"notes": ["The conduction bands are as low at Γ, to within 0.01 eV.", "Spin–orbit coupling doesn't change the gap in r²SCAN on this structure, and so is taken not to change HSE06's."], "on_the_method": {"known_error": "In our tests on ten ionic halides to which it gave 4 to 6 eV, HSE06 was 1.1 to 2.6 eV narrower than the measured band gap."}}, "run_times": {"this_property": ["HSE06 single point with band energies (66 atoms, 8 k-points, bands at 5 k-points): 35 s on 32 vCPUs (AMD EPYC).", "r²SCAN single point, 2 runs (66 atoms): 11 s (18 k-points) and 20 s (60 k-points) on 16 vCPUs (AMD EPYC).", "r²SCAN single point with band energies, 2 runs (66 atoms, 18 k-points): 23 s (bands at 31 k-points) and 47 s (bands at 95 k-points) on 16 vCPUs (AMD EPYC).", "r²SCAN+SOC single point with band energies (66 atoms, 18 k-points, with a search for the band edges over many further k-points): 37 s on 16 vCPUs (AMD EPYC).", "Together these used 55 vCPU-minutes.", "Of these, the runs added for a study of the band edges with spin–orbit coupling (methods run: r²SCAN, r²SCAN+SOC) used 37 vCPU-minutes.", "A calculation may also rest on runs that weren't added for it."]}}